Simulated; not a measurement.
{"formula": "Sc5PtIn4", "space_group": "P4/mmm", "property": "a calculation that gave no result", "of": {"calculation": "magnetocrystalline anisotropy", "settings": {"functional": "r2SCAN", "self-consistent": false}}, "method": {"name": "magnetocrystalline anisotropy, for the crystal as relaxed in r²SCAN", "program": "dft"}, "notes": ["The remaining notes are on the crystal's structure and ground state.", "r²SCAN can give a metal moments that are too large, or that the real one lacks, and can choose the wrong order."], "caution": "The crystal's structure or ground state is in some doubt; see the notes after the results.", "structure": {"cell": {"a": 3.239, "c": 20.501}, "sites": [["Sc", "1a", 0, 0, 0], ["Sc", "2g", 0, 0, 0.21], ["Sc", "2g", 0, 0, 0.4202], ["Pt", "1d", 0.5, 0.5, 0.5], ["In", "2h", 0.5, 0.5, 0.1049], ["In", "2h", 0.5, 0.5, 0.3138]], "relaxed_in": "r²SCAN", "starting_structure": "a calculated one from the Alexandria database"}, "ground_state": {"method": "r²SCAN", "program": "dft", "energy_above_hull_meV_per_atom": 35, "magnetic_order": "ferrimagnetic", "kind_of_order_is_decided_in_this_method": false}, "notes_on_the_results": {"notes": ["The anisotropy is not settled, since the spins' response to spin–orbit coupling could not be solved.", "The remaining notes are on the crystal's structure and ground state.", "The magnetic order is undecided, since the lowest states are too close to rank with confidence."]}, "run_times": {"this_calculation": ["r²SCAN single point with force-theorem magnetic anisotropy, stopped by an error (10 atoms, 196 k-points, spin-polarised): 24 s on 16 vCPUs (AMD EPYC)."]}}